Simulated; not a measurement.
{"formula": "CaIrInSn", "space_group": "Cmc2_1", "property": "Mössbauer parameters", "of": {"nucleus": "193Ir"}, "method": {"name": "r²SCAN", "program": "dft", "known_error": "These runs use's own PAW data, which differ from the ground state's."}, "notes": ["Spin–orbit coupling is left out, which can move the gradients at and beside Ir, In and Sn. In our tests it moved some heavy elements' by next to nothing, and Bi's in Bi₂Se₃ by over half."], "values": {"sites": {"Ir": {"isomer_shift_mm_per_s": 0.04, "quadrupole_splitting_mm_per_s": -1.24, "Vzz_1e21_V_per_m2": -7.29, "asymmetry": 0.79, "Vzz_axis": "along a"}}}, "structure": {"cell": {"a": 4.358, "b": 10.683, "c": 7.665}, "sites": [["Ca", "4a", 0, 0.0669, 0], ["Ir", "4a", 0, 0.2135, 0.495], ["In", "4a", 0, 0.3584, 0.1974], ["Sn", "4a", 0, 0.3484, 0.7967]], "relaxed_in": "r²SCAN", "starting_structure": "a calculated one from the Open Quantum Materials Database"}, "ground_state": {"method": "r²SCAN", "program": "dft", "energy_above_hull_meV_per_atom": 0, "magnetic_order": "none"}, "notes_on_the_results": {"notes": ["The parameters are for atoms at rest. Velocities are for the γ ray of 73 keV. The splitting has the sign of eQVzz, for the ground level's tabulated quadrupole moment Q of +751 mb (Stone, IAEA, INDC(NDS)-0833, 2021).", "By Löwdin's projections in the DFT code, Ir's d orbitals hold 8.27 electrons, and dxy + dx²−y² − (dxz + dyz)/2 − dz² is −0.01, with z along the axis of Vzz. These counts move charge from anions to cations, so they compare only between sites with like neighbours, and to about 0.03 electron. A positive imbalance makes Vzz more positive, but uneven p orbitals, which aren't counted, often outweigh it.", "The isomer shift is against Ir metal, from the density at the nucleus by a straight line that is fitted to the measured shifts of 7 sites. So few sites make the known error itself unsure, and five of them are complex ions, which we calculated in salts of our own choice."]}, "run_times": {"this_property": ["r²SCAN single point with electric field gradients (8 atoms, 2,240 k-points): 3.0 min on 4 vCPUs (Intel Xeon).", "r²SCAN single point with electric field gradients on a coarser k-mesh as a check (8 atoms, 1,080 k-points): 77 s on 4 vCPUs (Intel Xeon).", "r²SCAN single point (8 atoms, 540 k-points): 44 s on 4 vCPUs (AMD EPYC).", "Together these used 20 vCPU-minutes."]}}